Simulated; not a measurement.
{"formula": "Sc3Zr2TiN6", "space_group": "C2/m", "property": "electric field gradients and quadrupole couplings", "method": {"name": "r²SCAN", "program": "dft", "known_error": "In our tests on 74 crystals, 83 quadrupole couplings of various elements lay typically 10% from the measured ones, and within 25% four times in five, though small ones can be far off."}, "notes": ["The gradients are for atoms at rest. Vzz is the tensor's principal value of largest size. A coupling is the size of eQVzz/h, for the isotope's tabulated quadrupole moment Q (Stone, IAEA, INDC(NDS)-0833, 2021). A site's number counts its element's sites in the structure's order."], "caution": "Some of these results are doubtful; see the notes after them.", "values": {"sites": {"Sc1": {"Vzz_1e21_V_per_m2": -1.63, "asymmetry": 0.11, "Vzz_axis": "towards a neighbouring N", "isotope": "45Sc", "quadrupole_coupling_size_MHz": 8.66, "highest_NQR_line_MHz": 1.85}, "Sc2": {"Vzz_1e21_V_per_m2": 0.82, "asymmetry": 0.33, "Vzz_axis": "towards a neighbouring N", "isotope": "45Sc", "quadrupole_coupling_size_MHz": 4.34, "highest_NQR_line_MHz": 0.92}, "Zr": {"Vzz_1e21_V_per_m2": -0.6, "asymmetry": 0.91, "isotope": "91Zr", "quadrupole_coupling_size_MHz": 2.57, "highest_NQR_line_MHz": 0.69}, "Ti": {"Vzz_1e21_V_per_m2": -0.97, "asymmetry": 0.49, "isotope": "49Ti", "quadrupole_coupling_size_MHz": 5.78, "highest_NQR_line_MHz": 1.21}, "N1": {"Vzz_1e21_V_per_m2": 1.34, "asymmetry": 0.03, "isotope": "14N", "quadrupole_coupling_size_MHz": 0.662, "highest_NQR_line_MHz": 0.502}, "N2": {"Vzz_1e21_V_per_m2": -0.05, "asymmetry": 0.5, "isotope": "14N", "quadrupole_coupling_size_MHz": 0.025, "highest_NQR_line_MHz": 0.022}, "N3": {"Vzz_1e21_V_per_m2": -1.38, "asymmetry": 0.09, "isotope": "14N", "quadrupole_coupling_size_MHz": 0.684, "highest_NQR_line_MHz": 0.529}}}, "structure": {"cell": {"a": 13.845, "b": 3.169, "c": 6.349, "beta": 103.55}, "sites": [["Sc", "2a", 0, 0, 0], ["Sc", "4i", 0.3359, 0, 0.6653], ["Zr", "4i", 0.3362, 0, 0.1725], ["Ti", "2c", 0, 0, 0.5], ["N", "4i", 0.1632, 0, 0.5801], ["N", "4i", 0.1661, 0, 0.0825], ["N", "4i", 0.4995, 0, 0.7417]], "relaxed_in": "r²SCAN", "starting_structure": "a calculated one from the Alexandria database"}, "ground_state": {"method": "r²SCAN", "program": "dft", "energy_above_hull_meV_per_atom": 28, "magnetic_order": "none"}, "notes_on_the_results": {"notes": ["At Zr, Ti, N1, N2 and N3, a coarser mesh of k-points may change the gradient by up to a quarter, or by 0.04 × 10²¹ V/m² where it is small.", "Where the asymmetry is near 1, Vzz's sign and axis say little."]}, "run_times": {"this_property": ["r²SCAN single point with electric field gradients, 2 runs (12 atoms): 11 s (756 k-points) and 19 s (1,440 k-points) on 16 vCPUs (AMD EPYC)."]}}